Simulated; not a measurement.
{"formula": "LuOBr", "space_group": "P4/nmm", "property": "lattice thermal conductivity", "of": {"temperature_K": 300}, "method": {"name": "the phonons' Boltzmann equation with three-phonon, four-phonon and isotope scattering, and wave-like tunnelling between branches, on forces from r²SCAN+rVV10", "program": "The DFT code, phono3py 4.13 and FourPhonon 1.3, with our own scripts for the force constants", "known_error": "In our test of r²SCAN+rVV10 near 300 K on 14 crystals of layers or chains, and none of molecules, it was typically a factor of 1.4 from the measured value, and mostly too high."}, "notes": ["The conductivity is a mean over directions, for the perfect lattice as it is at 0 K, whether or not that survives to this temperature.", "The force constants were fitted to the forces in 108 randomly displaced supercells, with Born charges found by perturbation theory with r²SCAN.", "Across weak bonds the value is the least sure: in three layered crystals, other random supercells moved it by 11 to 24%, and the ratio of the best direction to the worst by up to 37%.", "The strongest bonds set the cubic forces' share, which says little of a loosely held atom.", "The carriers' medians are weighted by the heat that each mode carries, and that of the free path needn't be the product of the other two. These medians follow whichever modes still carry the heat, so more scattering can raise them.", "The carriers' speed along a direction is only its part that way, and the figures that name no direction are of the mean.", "Branches are counted from the lowest at each wavevector.", "The phonons' mesh has 2,023 wavevectors, and a listed mode's share of the heat is that of all its equivalent wavevectors together. The modes nearest Γ also stand for the longer waves that the mesh misses, so their shares, and those of the lowest frequencies, depend on the mesh.", "Tunnelling between branches is in the conductivity, and is left out of the shares of the heat and of the medians.", "The grains' walls are taken to scatter every phonon. The values by axis within one grain include tunnelling.", "Wavevectors q are in the reciprocal axes of the conventional cell.", "The remaining notes are on the crystal's structure and ground state.", "A real form can lie above another if it is made at high pressure or temperature. DFT can also misrank two forms, as r²SCAN puts rutile above anatase, and hcp Co above bcc.", "The gap in r²SCAN+rVV10 is typically 20 to 30% too narrow, by our tests."], "values": {"conductivity_W_per_m_K": 5.4, "conductivity_by_axis_W_per_m_K": {"a": 7.7, "b": 7.7, "c": 0.74}, "isotopically_pure_conductivity_W_per_m_K": 5.4, "conductivity_in_100_nm_grains_W_per_m_K": 4.4, "conductivity_by_axis_within_one_100_nm_grain_W_per_m_K": {"a": 6.4, "b": 6.4, "c": 0.53}, "frequency_below_which_heat_is_carried_in_100_nm_grains_cm-1": {"50%": 90, "90%": 469}, "percent_of_heat_by_the_lowest_three_branches_in_100_nm_grains": 45, "lattice_thermal_diffusivity_mm2_per_s": 2.9, "isochoric_heat_capacity_MJ_per_m3_K": 1.84, "heat_carriers": {"median_free_path_nm": 8.6, "median_speed_km_per_s": 2.2, "median_lifetime_ps": 5.1, "percent_of_heat_capacity_that_carries_half_the_heat": 8.7}, "heat_carriers_along_the_best_direction": {"median_speed_km_per_s": 1.9, "median_lifetime_ps": 4.9, "percent_of_heat_capacity_that_carries_half_the_heat": 5.1}, "heat_carriers_along_the_worst_direction": {"median_speed_km_per_s": 1.0, "median_lifetime_ps": 23, "percent_of_heat_capacity_that_carries_half_the_heat": 0.23}, "frequency_below_which_heat_is_carried_cm-1": {"50%": 81, "90%": 453}, "percent_of_heat_by_frequency_cm-1": {"0 to 100": 63, "100 to 200": 13, "200 to 300": 0, "300 to 400": 3, "400 to 500": 16, "500 to 600": 4, "over 600": 2}, "percent_of_heat_by_branch": {"1": 13, "2": 17, "3": 23, "4": 6, "5": 5, "6": 3, "7 to 18": 33}, "modes_that_carry_the_most_heat": [{"branch": 3, "at": "q = (1/17, 0, 0)", "equivalent_wavevectors": 4, "frequency_cm-1": 24, "speed_km_per_s": 4.5, "lifetime_ps": 47, "percent_of_heat": 2.2}, {"branch": 3, "at": "q = (1/17, 0, 1/7)", "equivalent_wavevectors": 8, "frequency_cm-1": 26, "speed_km_per_s": 4.1, "lifetime_ps": 27, "percent_of_heat": 2.0}, {"branch": 2, "at": "q = (1/17, 0, 0)", "equivalent_wavevectors": 4, "frequency_cm-1": 14, "speed_km_per_s": 2.6, "lifetime_ps": 82, "percent_of_heat": 1.3}, {"branch": 2, "at": "q = (1/17, 0, 1/7)", "equivalent_wavevectors": 8, "frequency_cm-1": 16, "speed_km_per_s": 2.4, "lifetime_ps": 51, "percent_of_heat": 1.2}, {"branch": 3, "at": "q = (1/17, 1/17, 1/7)", "equivalent_wavevectors": 8, "frequency_cm-1": 34, "speed_km_per_s": 3.9, "lifetime_ps": 20, "percent_of_heat": 1.1}, {"branch": 3, "at": "q = (2/17, 0, 1/7)", "equivalent_wavevectors": 8, "frequency_cm-1": 47, "speed_km_per_s": 4.0, "lifetime_ps": 18, "percent_of_heat": 0.9}, {"branch": 2, "at": "q = (1/17, 1/17, 1/7)", "equivalent_wavevectors": 8, "frequency_cm-1": 22, "speed_km_per_s": 2.6, "lifetime_ps": 37, "percent_of_heat": 0.9}, {"branch": 3, "at": "q = (1/17, 1/17, 0)", "equivalent_wavevectors": 4, "frequency_cm-1": 32, "speed_km_per_s": 4.0, "lifetime_ps": 26, "percent_of_heat": 0.9}], "heat_capacity_weighted_anharmonic_linewidth_percent_of_frequency": 1.9, "cubic_forces_at_classical_thermal_displacements_percent_of_harmonic": 14, "four_phonon_percent_of_heat_carrying_phonons_scattering": 14, "tunnelling_percent_of_conductivity": 2}, "structure": {"origin_choice": 2, "cell": {"a": 3.743, "c": 8.298}, "sites": [["Lu", "2c", 0.25, 0.25, 0.1334], ["O", "2a", 0.75, 0.25, 0], ["Br", "2c", 0.25, 0.25, 0.67]], "relaxed_in": "r²SCAN+rVV10", "starting_structure": "a measured one from the Crystallography Open Database"}, "ground_state": {"method": "r²SCAN+rVV10", "program": "dft", "energy_above_hull_meV_per_atom": 13, "magnetic_order": "none"}, "notes_on_the_results": {"notes": ["The conductivity would be 22% higher without four-phonon scattering, and 8% lower in the relaxation-time approximation.", "Our own correction for the longest sound waves, which phono3py's mesh samples poorly, gives 5% of the conductivity.", "By the fitted force constants, the lowest optical mode at Γ is 65 cm⁻¹, moving the atoms mostly perpendicular to c, with 70% of its kinetic energy on Br and 28% on Lu; and the lowest mode of the waves that double the cell, at Z, is 20 cm⁻¹, moving the atoms mostly perpendicular to c, with 77% of its kinetic energy on Lu and 16% on Br. Under 40 cm⁻¹ the fit can be off by tens of cm⁻¹, and can hide a weak instability. A mode can be low because its atoms are heavy, so these shares needn't show which atom is held most loosely.", "A separate calculation of its harmonic spectrum, by frozen waves, found no imaginary mode at its own wavevectors.", "The remaining notes are on the crystal's structure and ground state.", "The crystal lies 13 meV per atom above another structure of this formula, one from Alexandria in space group R-3m."]}, "run_times": {"this_property": ["Drawing of randomly displaced supercells: 1 s on 4 vCPUs (AMD EPYC).", "r²SCAN+rVV10 single point, 112 runs: from 13 s (18 atoms, 12 k-points) to 27 s (30 atoms, 2×2×2 k-mesh) on 4 vCPUs (AMD EPYC), summing to 35 min.", "r²SCAN DFPT permittivity and Born charges with their ground state (6 atoms, 72 k-points, further k-points of its own for the field's response): 22 s on 4 vCPUs (AMD EPYC).", "phono3py and FourPhonon, phonon Boltzmann transport with three-phonon scattering and randomly sampled four-phonon processes, after a fit of force constants to given forces (6 atoms, 2,023 three-phonon q-points): 4.0 min on 16 vCPUs (AMD EPYC).", "Together these used 3.5 vCPU-hours."]}}